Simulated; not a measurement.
{"formula": "Ag2AlTi2S6", "space_group": "C2/m", "property": "relaxed structure and formation energy", "method": {"name": "r²SCAN", "program": "dft", "known_error": "On compounds other than oxides and halides in our tests, it missed measured formation enthalpies by 0.06 eV per atom and volumes by 1.6% on average. Its competing phases and elements may have used any of our builds. Put on one zero, their energies agreed within 0.13 meV per atom in nine of ten, but about one magnetic run in fifty ended in another state."}, "notes": ["The hull is built from a list of measured and predicted phases of these elements, in the same method. Most of those were relaxed by a learned potential and then loosely by DFT, which in a few left the potential's cell as it was.", "In our tests the cohesive energies of 22 transition metals missed by 0.4 eV per atom on average, and a compound carries its elements' errors in proportion.", "A label such as S1 counts that element's sites, in the structure's order.", "Our list of phases has no other structure of this formula, so none was compared.", "Its gap is called direct or indirect in the zone of the magnetic cell, which is twice as large as the crystal's primitive cell and folds its bands.", "r²SCAN can choose the wrong magnetic order, or give one to a crystal that really has none."], "caution": "Some of these results are doubtful; see the notes after them.", "values": {"formation_energy_eV_per_atom": -1.076, "energy_above_hull_meV_per_atom": 76, "cohesive_energy_eV_per_atom": 4.39, "band_gap_eV": 0.31, "gap_is_direct": false, "least_direct_gap_eV": 0.35, "density_g_per_cm3": 4.08, "volume_Å3_per_atom": 19.63, "magnetic_order": "antiferromagnetic", "kind_of_order_is_decided_in_this_method": true, "net_moment_μB_per_formula_unit": 0.0, "dimensions_of_bonding": 3, "is_polar": false, "nearest_neighbours_Å": {"Al–S": 2.38, "Ti–S": 2.4, "Ag–S": 2.44}, "neighbours": {"Ag": "6 S (2 at 2.44, 2 at 3.01 and 2 at 3.35 Å, the nearest two 169° apart) and 1 Ag at 3.05 Å", "Al": "6 S (4 at 2.38 and 2 at 2.48 Å) [AlS₆ octahedron, angles 85 to 95°]", "Ti": "6 S (2 at 2.40, 2 at 2.47 and 2 at 2.55 Å) and 1 Ti at 3.19 Å [TiS₆ octahedron, angles 78 to 97°]", "S1": "2 Ti at 2.40 Å, 1 Al at 2.48 Å and 2 Ag at 3.01 Å", "S2": "1 Al at 2.38 Å, 2 Ag at 2.44 and 3.35 Å and 2 Ti at 2.47 and 2.55 Å"}, "shortest_distances_of_other_pairs_Å": {"Ag–Ti": 3.41, "Al–Ti": 3.44}, "lowest_mixture_of_other_formulas": [{"formula": "AgTi4S8", "space_group": "C2/m", "share_of_atoms": 0.591, "formation_energy_eV_per_atom": -1.387, "structure_is_by_analogy": true}, {"formula": "AgAlS2", "space_group": "I-42d", "share_of_atoms": 0.364, "formation_energy_eV_per_atom": -0.913, "structure_is_from": "the Materials Project"}, {"formula": "Ag", "share_of_atoms": 0.045}], "energy_above_that_mixture_meV_per_atom": 76}, "structure": {"cell": {"a": 6.095, "b": 10.654, "c": 8.071, "beta": 124.49}, "sites": [["Ag", "4g", 0, 0.1433, 0], ["Al", "2c", 0, 0, 0.5], ["Ti", "4h", 0, 0.3502, 0.5], ["S", "4i", 0.4942, 0, 0.719], ["S", "8j", 0.009, 0.1645, 0.3049]], "relaxed_in": "r²SCAN", "before_relaxation": {"source": "a calculated one from the Alexandria database", "space_group": "C2/m", "cell": {"a": 6.156, "b": 10.585, "c": 7.601, "beta": 104.61}, "sites": [["Ag", "4g", 0, 0.1544, 0], ["Al", "2c", 0, 0, 0.5], ["Ti", "4h", 0, 0.3509, 0.5], ["S", "4i", 0.3874, 0, 0.6938], ["S", "8j", 0.1038, 0.1658, 0.3228]]}}, "notes_on_the_results": {"notes": ["DFT reaches this structure both by itself and after a learned potential has taken the relaxation's first steps. No distortion of lower symmetry was looked for, except any that an order of spins or orbitals brings, so the crystal may be unstable against one.", "The crystal's relaxation moved far from the starting structure.", "Through its 6 S, Ag shares faces with 2 Ti, edges with 3 Ag, and corners with 6 Al and 6 Ti. Through its 6 S, Al shares edges with 6 Ti, and corners with 12 Ag. Through its 6 S, Ti shares faces with 2 Ag, edges with 3 Al and 3 Ti, and corners with 6 Ag.", "The formation energy is relative to fcc Ag, fcc Al, ω-Ti (lower in r²SCAN than its usual form) and orthorhombic S₈.", "Without a U, the gap in r²SCAN of a compound with moments on an open d shell can be several times too narrow."]}, "run_times": {"relaxation_and_ground_state": ["The learned potential PET-MAD, first guess at the structure, which DFT may not use (11 atoms): 11 s on 4 vCPUs (AMD EPYC).", "r²SCAN single point, 5 runs (11 atoms): from 6 s (60 k-points, light settings) to 12 s (4×4×4 k-mesh, spin-polarised, light settings) on 4 vCPUs (AMD EPYC), summing to 48 s.", "r²SCAN single point, 16 runs (spin-polarised): from 8 s (11 atoms, 160 k-points, light settings) to 19 s (22 atoms, 96 k-points) on 16 vCPUs, summing to 3.1 min.", "r²SCAN relaxation, 6 runs (spin-polarised): from 6 s (11 atoms, 45 k-points, 2 steps) to 63 s (22 atoms, 45 k-points, 13 steps) on 16 vCPUs (AMD EPYC), summing to 2.8 min.", "r²SCAN single point (11 atoms, 60 k-points, spin-polarised, light settings): 74 s on 4 vCPUs (AMD EPYC).", "r²SCAN single point, 6 runs (22 atoms, spin-polarised, light settings): from 23 s (30 k-points) to 2.7 min (32 k-points) on 16 vCPUs, summing to 5.8 min.", "r²SCAN single point with band energies, 2 runs (22 atoms, 96 k-points, spin-polarised): 41 s (bands at 53 k-points) and 60 s (bands at 112 k-points) on 16 vCPUs (AMD EPYC).", "Together these used 3.7 vCPU-hours."]}}